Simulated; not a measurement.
{"formula": "KCl", "space_group": "Fm-3m", "property": "lattice thermal conductivity", "of": {"temperature_K": 600}, "method": {"name": "the phonons' Boltzmann equation with three-phonon, four-phonon and isotope scattering, and wave-like tunnelling between branches, on forces from r²SCAN+rVV10", "program": "The DFT code, phono3py 4.13 and FourPhonon 1.3, with our own scripts for the force constants", "known_error": "In our tests near 300 K, some in PBEsol, crystals that were too anharmonic for this method or had imaginary modes came out at 0.3 to 4 times the measured value."}, "notes": ["Wavevectors q are in the reciprocal axes of the conventional cell.", "The remaining notes are on the crystal's structure and ground state.", "The gap of a halide in r²SCAN+rVV10 is typically 25 to 35% too narrow, by our tests."], "caution": "Some of these results are doubtful; see the notes after them.", "structure": {"cell": {"a": 6.235}, "sites": [["K", "4a", 0, 0, 0], ["Cl", "4b", 0.5, 0.5, 0.5]], "relaxed_in": "r²SCAN+rVV10", "starting_structure": "a measured one from the Crystallography Open Database"}, "values": {"conductivity_W_per_m_K": null}, "measured": ["The measured thermal conductivity of the lattice is 7.1 W/(m K), at 300 K (quoted by Toher et al., arXiv:1407.7789, 2014).", "Defects scatter too, so a real sample's value tends to lie below a perfect crystal's."], "ground_state": {"method": "r²SCAN+rVV10", "program": "dft", "energy_above_hull_meV_per_atom": 0, "magnetic_order": "none"}, "notes_on_the_results": {"notes": ["The conductivity isn't settled, since in displacements as large as thermal motion's at 600 K the cubic forces are 41.1% of the harmonic ones, and we trust force constants of the lattice at rest only up to 30%. The fitted force constants give no imaginary phonon.", "Its phonons' widths are on average 9.1% of their frequencies, where we trust this perturbation theory only up to 8%. Without four-phonon scattering, whose calculated rates are unsure once they are so high, the mean width would be 2.7%. The solution itself came to 2.67 W/(m K), as a mean over directions. That and the figures below may be far off, and count as no values. In our tests, crystals that were too anharmonic mostly came out at 0.4 to 0.9 times their measured conductivities, but CuI at 4 times. The force constants were fitted to the forces in 72 randomly displaced supercells, with Born charges found by perturbation theory with r²SCAN.", "The heat capacity is 1.36 MJ/(m³ K). In displacements as large as classical thermal motion's, the cubic forces are 41% of the harmonic ones. The strongest bonds set that figure, which says little of a loosely held atom. Over all the modes, most of which carry little heat, the phonons' widths are on average 9.1% of their frequencies, and would be 2.7% without four-phonon scattering. Four-phonon collisions make 42% of the scattering of those that carry the heat.", "Half of the heat is carried by phonons below 74 cm⁻¹, and nine tenths below 127, in a spectrum that reaches 217. Half is carried by free paths of over 5.0 nm, in modes that hold 12% of the heat capacity. Half is carried by phonons that are faster than 2.5 km/s, and half by those that live longer than 1.8 ps. These medians follow whichever modes still carry the heat, so more scattering can raise them.", "By frequency, in steps of 20 cm⁻¹ from zero, the shares of the heat are 8, 10, 16, 23, 19, 11, 7 and 4%, with 3% above 160. By branch, counted from the lowest at each wavevector, they are 35, 32, 24, 4, 2 and 3%.", "These are the 8 modes with the largest shares of the heat on this mesh of 9,261 wavevectors, each with its number of equivalent wavevectors, its frequency, speed and lifetime, and their joint share: branch 3 at q = (1/21, 1/21, 1/21), ×8, 17 cm⁻¹, 3.8 km/s, 35 ps, 2.1%; branch 1 at q = (2/21, 2/21, 0), ×12, 13 cm⁻¹, 1.8 km/s, 65 ps, 1.0%; branch 1 at q = (2/21, 0, 0), ×6, 9 cm⁻¹, 1.7 km/s, 98 ps, 0.9%; branch 2 at q = (2/21, 0, 0), ×6, 9 cm⁻¹, 1.7 km/s, 98 ps, 0.9%; branch 1 at q = (4/21, 2/21, 0), ×24, 20 cm⁻¹, 1.7 km/s, 34 ps, 0.8%; branch 2 at q = (1/7, 1/21, 1/21), ×24, 19 cm⁻¹, 3.1 km/s, 8.2 ps, 0.7%; branch 1 at q = (5/21, 1/7, 1/21), ×48, 29 cm⁻¹, 2.5 km/s, 7.0 ps, 0.7%; branch 1 at q = (1/3, 5/21, 1/21), ×48, 40 cm⁻¹, 2.2 km/s, 7.7 ps, 0.6%. The modes nearest Γ also stand for the longer waves that the mesh misses, so their shares, and those of the lowest frequencies, depend on the mesh. The four-phonon rates are sampled at random, so the lifetime and share of a mode that is scattered mostly that way can be far off.", "It would be 162% higher without four-phonon scattering, 1% higher with one isotope of each element, and 6% lower by relaxation times, which treat every collision as resisting the flow. The rise without four-phonon scattering is more than those collisions' share suggests, partly since it rests on modes with little other scattering, which are sampled coarsely. Tunnelling between modes gives 6% of it, or 0.16 W/(m K), which is left out of the shares of the heat above. Our own correction for the longest sound waves, which phono3py's mesh samples poorly, gives 2% of the conductivity. In grains of 100 nm, whose walls scatter every phonon, it is 2.43 W/(m K), or 91% as much. Of the heat in those grains, tunnelling aside, half is carried below 77 cm⁻¹ and nine tenths below 131, and the lowest three branches carry 90%. Tunnelling isn't calculated again for the mean values without four-phonon scattering, with one isotope of each element and in grains, but is held at 0.16 W/(m K).", "By the fitted force constants, the lowest optical mode at Γ is 155 cm⁻¹, with 52% of its kinetic energy on Cl and 48% on K; and the lowest mode of the waves that double the cell, at X, is 56 cm⁻¹, moving the atoms mostly across the wavevector, with 52% of its kinetic energy on K and 48% on Cl.", "At 600 K its phonons are strongly damped. Heat then also shifts their frequencies, which is left out, and can change the value by a third or more.", "A separate calculation of its harmonic spectrum, by frozen waves, found no imaginary mode at its own wavevectors.", "The remaining notes are on the crystal's structure and ground state.", "Learned potentials relaxed some other structures of this formula and put them higher, and DFT didn't calculate them, so one may still be lower."]}, "run_times": {"this_property": ["Drawing of randomly displaced supercells: 2 s on 4 vCPUs (Intel Xeon).", "r²SCAN+rVV10 single point, 58 runs: from 6 s (24 atoms, 2 k-points) to 17 s (28 atoms, 6 k-points) on 4 vCPUs (AMD EPYC), summing to 11 min.", "r²SCAN+rVV10 single point, 18 runs: from 6 s (28 atoms, 2×2×2 k-mesh) to 13 s (30 atoms, 2×2×2 k-mesh) on 16 vCPUs (AMD EPYC), summing to 2.6 min.", "r²SCAN DFPT permittivity and Born charges with their ground state (2 atoms, 5×5×5 k-mesh, further k-points of its own for the field's response): 7 s on 4 vCPUs (AMD EPYC).", "phono3py and FourPhonon, phonon Boltzmann transport with three-phonon scattering and randomly sampled four-phonon processes, after a fit of force constants to given forces (2 atoms, 9,261 three-phonon q-points): 2.4 min on 16 vCPUs (AMD EPYC).", "Together these used 2.1 vCPU-hours."]}}